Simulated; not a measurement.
{"formula": "Ti3Zn5", "space_group": "Cmmm", "property": "a calculation that gave no result", "of": {"calculation": "a calculation of field gradients", "settings": {"element": "Zn", "spin_orbit": false}}, "method": {"name": "a calculation of field gradients, for the crystal as relaxed in r²SCAN", "program": "dft"}, "notes": ["The remaining notes are on the crystal's structure and ground state.", "r²SCAN can give a metal moments that are too large, or that the real one lacks, and can choose the wrong order."], "structure": {"cell": {"a": 7.886, "b": 7.815, "c": 3.917}, "sites": [["Ti", "2a", 0, 0, 0], ["Ti", "4j", 0, 0.2503, 0.5], ["Zn", "2b", 0.5, 0, 0], ["Zn", "4e", 0.25, 0.25, 0], ["Zn", "4h", 0.2486, 0, 0.5]], "relaxed_in": "r²SCAN", "starting_structure": "a calculated one from the Alexandria database"}, "ground_state": {"method": "r²SCAN", "program": "dft", "energy_above_hull_meV_per_atom": 83, "magnetic_order": "antiferromagnetic"}, "notes_on_the_results": {"notes": ["The electrons settled in another state when they were calculated again."]}, "run_times": {"this_calculation": ["r²SCAN single point with electric field gradients, 3 runs (16 atoms, 768 k-points, spin-polarised): 3.5 to 8.1 min each on 16 vCPUs, summing to 17 min."]}}